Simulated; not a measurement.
{"formula": "LaCoSeO6", "space_group": "P312", "property": "band gap under pressure", "method": {"name": "r²SCAN+U (U = 2.3 eV on Co), from cells of slightly less and more volume with the shape and atoms relaxed, at 0 K", "program": "dft", "known_error": "In our tests of r²SCAN on nine mostly stiff crystals without moments, the gap's dE/d ln V was on average 1.0 eV from the measured one and its dE/dP 7 meV per GPa, though a soft crystal's error per GPa can be many times that."}, "notes": ["The remaining notes are on the crystal's structure and ground state.", "In a compound of low-spin Fe, Co or Ni without moments, the gap in r²SCAN+U can be too wide as well as too narrow."], "values": {"gap_slope_with_pressure_meV_per_GPa": 22.3, "gap_slope_with_log_volume_eV": -3.68, "least_direct_gap_slope_with_log_volume_eV": -3.65, "hydrostatic_bulk_modulus_GPa": 165}, "structure": {"cell": {"a": 4.898, "c": 5.225}, "sites": [["La", "1a", 0, 0, 0], ["Co", "1d", "1/3", "2/3", 0.5], ["Se", "1f", "2/3", "1/3", 0.5], ["O", "6l", 0.383, 0.0144, 0.6968]], "relaxed_in": "r²SCAN+U (U = 2.3 eV on Co)", "starting_structure": "a guess, made by putting other elements into another crystal's structure, and relaxing or resizing it with learned potentials"}, "ground_state": {"method": "r²SCAN+U", "program": "dft", "energy_above_hull_meV_per_atom": 38, "band_gap_eV": 2.97, "magnetic_order": "none"}, "notes_on_the_results": {"notes": ["With 2% less and more volume (steps of 0.02 in ln V), and the shape and atoms relaxed, the pressure changes by +3.44 and −3.15 GPa, which is a bulk modulus of 165 GPa. Each 1% of volume changes a by 0.28% and c by 0.44%.", "The r²SCAN+U gap changes by +74 meV when squeezed and by −74 meV when stretched, so dE/d ln V is −3.68 eV and dE/dP is 22.3 meV per GPa.", "The least direct gap changes by +73 meV when squeezed and by −73 meV when stretched, so its dE/d ln V is −3.65 eV and its dE/dP is 22.1 meV per GPa."]}, "run_times": {"this_property": ["r²SCAN+U relaxation in a fixed cell, 5 runs (9 atoms, 448 k-points): from 7 s (1 step) to 15 s (4 steps) on 16 vCPUs (AMD EPYC), summing to 56 s.", "r²SCAN+U single point with band energies, 3 runs (9 atoms, 448 k-points, bands at 39 k-points): 20 to 21 s each on 4 vCPUs (AMD EPYC), summing to 61 s.", "Together these used 19 vCPU-minutes."]}}